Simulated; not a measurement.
{"formula": "VPd4Cu", "space_group": "Pmmm", "property": "relaxed structure and formation energy", "method": {"name": "r²SCAN", "program": "dft", "known_error": "On magnetic metals in our tests, it missed measured formation enthalpies by 0.08 eV per atom and volumes by 2% on average. Its competing phases and elements may have used any of our builds. Put on one zero, their energies agreed within 0.13 meV per atom in nine of ten, but about one magnetic run in fifty ended in another state."}, "notes": ["A learned potential took the relaxation's first steps, and DFT finished it. No distortion of lower symmetry was looked for, except any that an order of spins or orbitals brings, so the crystal may be unstable against one.", "The hull is built from a list of measured and predicted phases of these elements, in the same method. Most of those were relaxed by a learned potential and then loosely by DFT, which in a few left the potential's cell as it was.", "In our tests the cohesive energies of 22 transition metals missed by 0.4 eV per atom on average, and a compound carries its elements' errors in proportion.", "The states at the Fermi level are averaged over about 0.1 eV.", "A label such as Pd1 counts that element's sites, in the structure's order.", "The formation energy is relative to bcc V, fcc Pd (ferromagnetic in r²SCAN, unlike the real metal; the moments lower that metal by about 10 meV per Pd atom) and fcc Cu.", "Our list of phases has no other structure of this formula, so none was compared.", "r²SCAN can give a metal moments that are too large, or that the real one lacks, and can choose the wrong order."], "structure": {"cell": {"a": 2.74, "b": 3.813, "c": 8.132}, "sites": [["V", "1a", 0, 0, 0], ["Pd", "2q", 0, 0, 0.3362], ["Pd", "2t", 0.5, 0.5, 0.1639], ["Cu", "1h", 0.5, 0.5, 0.5]], "relaxed_in": "r²SCAN", "before_relaxation": {"source": "a calculated one from the Alexandria database", "space_group": "Pmmm", "cell": {"a": 2.751, "b": 3.85, "c": 8.21}, "sites": [["V", "1a", 0, 0, 0], ["Pd", "2q", 0, 0, 0.3344], ["Pd", "2t", 0.5, 0.5, 0.1625], ["Cu", "1h", 0.5, 0.5, 0.5]]}}, "values": {"formation_energy_eV_per_atom": -0.194, "energy_above_hull_meV_per_atom": 32, "cohesive_energy_eV_per_atom": 4.36, "band_gap_eV": 0.0, "states_at_fermi_level_per_eV_per_atom": 0.57, "unenhanced_sommerfeld_coefficient_mJ_per_K2_per_mol_of_atoms": 1.35, "density_g_per_cm3": 10.56, "volume_Å3_per_atom": 14.16, "magnetic_order": "antiferromagnetic", "kind_of_order_is_decided_in_this_method": true, "net_moment_μB_per_formula_unit": 0.0, "dimensions_of_bonding": 3, "is_polar": false, "nearest_neighbours_Å": {"Pd–Pd": 2.66, "Pd–Cu": 2.7, "V–Pd": 2.7}, "neighbours": {"V": "10 Pd (8 at 2.70 and 2 at 2.73 Å) and 2 V at 2.74 Å [cuboctahedron]", "Pd1": "7 Pd (1 at 2.66, 4 at 2.73 and 2 at 2.74 Å), 4 Cu at 2.70 Å and 1 V at 2.73 Å [cuboctahedron]", "Pd2": "7 Pd (1 at 2.67, 4 at 2.73 and 2 at 2.74 Å), 4 V at 2.70 Å and 1 Cu at 2.73 Å [cuboctahedron]", "Cu": "10 Pd (8 at 2.70 and 2 at 2.73 Å) and 2 Cu at 2.74 Å [cuboctahedron]"}, "lowest_mixture_of_other_formulas": [{"formula": "VPd3", "space_group": "I4/mmm", "share_of_atoms": 0.667, "formation_energy_eV_per_atom": -0.278, "structure_is_from": "the Materials Project"}, {"formula": "PdCu", "space_group": "Pm-3m", "share_of_atoms": 0.333, "formation_energy_eV_per_atom": -0.124, "structure_is_from": "the Materials Project"}], "energy_above_that_mixture_meV_per_atom": 32}, "run_times": {"relaxation_and_ground_state": ["The learned potential PET-OMat, first guess at the structure, which DFT may not use (6 atoms): 9 s on 4 vCPUs (Intel Xeon).", "r²SCAN single point, 10 runs (6 atoms): from 12 s (96 k-points, spin-polarised) to 31 s (990 k-points, spin-polarised) on 4 vCPUs (AMD EPYC), summing to 3.5 min.", "r²SCAN single point, 13 runs (spin-polarised): from 12 s (12 atoms, 288 k-points, light settings) to 33 s (12 atoms, 768 k-points) on 16 vCPUs (AMD EPYC), summing to 4.5 min.", "r²SCAN relaxation, 4 runs (spin-polarised, 5 steps): from 13 s (6 atoms, 420 k-points) to 25 s (12 atoms, 256 k-points) on 16 vCPUs (AMD EPYC), summing to 83 s.", "r²SCAN single point with band energies (12 atoms, 768 k-points, bands at 213 k-points, spin-polarised): 48 s on 16 vCPUs (AMD EPYC).", "Together these used 2.0 vCPU-hours."]}}